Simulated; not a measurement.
{"formula": "Ag2PS5", "space_group": "Cm", "property": "relaxed structure and formation energy", "method": {"name": "r²SCAN+rVV10", "program": "dft", "known_error": "On compounds with a large volume per atom in our tests, it missed measured formation enthalpies by 0.06 eV per atom and volumes by 1.7% on average. Its competing phases and elements may have used one too. Put on one zero, their energies agreed within 0.13 meV per atom in nine of ten, but about one magnetic run in fifty ended in another state."}, "notes": ["DFT took every step of the relaxation. No distortion of lower symmetry was looked for, except any that an order of spins or orbitals brings, so the crystal may be unstable against one.", "The hull is built from a list of measured and predicted phases of these elements, in the same method. Most of those were relaxed by a learned potential and then loosely by DFT, which in a few left the potential's cell as it was.", "In our tests the cohesive energies of 22 transition metals missed by 0.4 eV per atom on average, and a compound carries its elements' errors in proportion.", "The states at the Fermi level are averaged over about 0.1 eV.", "A label such as S1 counts that element's sites, in the structure's order.", "The formation energy is relative to fcc Ag, black P (measured enthalpies usually start from red P or else from white P, which lies higher) and orthorhombic S₈.", "Our list of phases has no other structure of this formula, so none was compared."], "caution": "Some of these results are doubtful; see the notes after them.", "values": {"formation_energy_eV_per_atom": -0.098, "energy_above_hull_meV_per_atom": 106, "cohesive_energy_eV_per_atom": 3.26, "band_gap_eV": 0.0, "states_at_fermi_level_per_eV_per_atom": 0.33, "unenhanced_sommerfeld_coefficient_mJ_per_K2_per_mol_of_atoms": 0.78, "density_g_per_cm3": 3.85, "volume_Å3_per_atom": 21.92, "magnetic_order": "none", "dimensions_of_bonding": 3, "is_polar": true, "nearest_neighbours_Å": {"P–S": 2.0, "S–S": 2.01, "Ag–S": 2.51}, "neighbours": {"Ag": "4 S at 2.51 to 2.68 Å [AgS₄, with angles of 76 to 156°]", "P": "4 S (1 at 2.00, 2 at 2.04 and 1 at 2.17 Å)", "S1": "1 S at 2.01 Å and 2 Ag at 2.53 Å", "S2": "1 P at 2.00 Å and 2 Ag at 2.68 Å", "S3": "1 S at 2.01 Å and 1 P at 2.17 Å (S–S–P 106°)", "S4": "1 P at 2.04 Å and 2 Ag at 2.51 and 2.56 Å"}, "shortest_distances_of_other_pairs_Å": {"Ag–Ag": 3.82}, "lowest_mixture_of_other_formulas": [{"formula": "Ag4P2S7", "space_group": "C2/c", "share_of_atoms": 0.812, "formation_energy_eV_per_atom": -0.251, "structure_is_from": "the Materials Project"}, {"formula": "S", "share_of_atoms": 0.188}], "energy_above_that_mixture_meV_per_atom": 106}, "structure": {"cell": {"a": 7.622, "b": 9.842, "c": 5.519, "beta": 122.11}, "sites": [["Ag", "4b", 0, 0.2363, 0], ["P", "2a", 0.2551, 0, 0.6144], ["S", "2a", -0.1034, 0, 0.7905], ["S", "2a", 0.4312, 0, 0.0421], ["S", "2a", 0.9248, 0, 0.4476], ["S", "4b", 0.3099, 0.18, 0.4817]], "relaxed_in": "r²SCAN+rVV10", "before_relaxation": {"source": "a calculated one from the Alexandria database", "space_group": "Cm", "cell": {"a": 9.785, "b": 9.627, "c": 6.545, "beta": 131.88}, "sites": [["Ag", "4b", 0, 0.2377, 0], ["P", "2a", 0.2345, 0, 0.6273], ["S", "2a", 0.0146, 0, 0.854], ["S", "2a", 0.437, 0, 0.0405], ["S", "2a", 0.9612, 0, 0.4985], ["S", "4b", 0.2633, 0.1819, 0.4956]]}}, "notes_on_the_results": {"notes": ["The crystal's relaxation moved far from the starting structure.", "Through its 4 S, Ag shares an edge with 1 P, and corners with 4 Ag (Ag–S–Ag 134 to 151°) and 1 P. Through its 4 S, P shares edges with 2 Ag, and corners with 2 Ag.", "Started from a learned potential's guess instead, DFT relaxes the crystal into another form, which isn't clearly lower.", "No lower state came from starting with parallel or opposed spins."]}, "run_times": {"relaxation_and_ground_state": ["The learned potential PET-MAD, first guess at the structure, which DFT may not use (8 atoms): 14 s on 4 vCPUs (AMD EPYC).", "r²SCAN+rVV10 single point, 5 runs (8 atoms): from 14 s (200 k-points, light settings) to 23 s (48 k-points, spin-polarised) on 4 vCPUs (AMD EPYC), summing to 88 s.", "r²SCAN+rVV10 single point, 12 runs: from 9 s (8 atoms, 144 k-points, spin-polarised, light settings) to 19 s (8 atoms, 480 k-points) on 16 vCPUs (AMD EPYC), summing to 2.7 min.", "r²SCAN+rVV10 relaxation, 5 runs (8 atoms): from 8 s (90 k-points, 2 steps) to 27 s (224 k-points, 8 steps) on 16 vCPUs (AMD EPYC), summing to 83 s.", "r²SCAN+rVV10 single point with band energies (8 atoms, 252 k-points, bands at 337 k-points): 14 s on 16 vCPUs (AMD EPYC).", "Together these used 75 vCPU-minutes."]}}